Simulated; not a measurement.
{"formula": "Li3Tb2DyS6", "space_group": "C2/m", "property": "effective masses", "method": {"name": "r²SCAN without spin–orbit coupling or phonons, as the bare bands' conductivity masses, averaged over each edge's carriers at 300 K", "program": "Our DFT code and BoltzTraP2 26.3.1", "known_error": "We have no test with 4f electrons in the core, and in our tests against HSE06 with spin–orbit coupling, r²SCAN's mean masses were 8% off for the electrons of 12 semiconductors and 13% off for the holes of nine, which were mostly too light."}, "notes": ["A carrier's mass is the harmonic mean over directions.", "The distance to the next band is the least at one k-point, among the states within 0.1 eV of the edge.", "Real 4f levels, which are left out, can lie within the gap, and then take the place of a band edge.", "Coordinates of k are in the reciprocal axes of the conventional cell.", "The remaining notes are on the crystal's structure and ground state.", "Tb and Dy are calculated as trivalent, with their 4f electrons held in the core, so those moments and levels are left out. Their PAW files are pslibrary's, regenerated with an added f projector that was set by agreement with VASP.", "The gap in r²SCAN is usually too narrow, but the 4f levels that are left out, above all Pr's and Tb's, can really lie inside a wide gap, and make the real one narrower still."], "values": {"electron_mass_mₑ": 0.47, "electron_masses_by_direction_mₑ": {"along a": 0.44, "along b": 0.44, "normal to the ab plane": 0.54}, "electron_density_of_states_mass_mₑ": 1.2, "effective_density_of_conduction_states_at_300_K_per_cm3": 3.2e+19, "conduction_bottom_at": "zone-boundary point k = (0.5, 0.5, −0.5)", "distance_to_the_next_conduction_band_eV": 0.63, "hole_mass_mₑ": 0.96, "hole_masses_by_direction_mₑ": {"normal to the ab plane": 0.45, "along a": 2.2, "along b": 2.2}, "hole_density_of_states_mass_mₑ": 2.7, "effective_density_of_valence_states_at_300_K_per_cm3": 1.1e+20, "valence_top_at": "near k = (0, 0.25, 0)", "distance_to_the_next_valence_band_eV": 0.08}, "structure": {"cell": {"a": 6.785, "b": 11.753, "c": 6.576, "beta": 110.11}, "sites": [["Li", "2a", 0, 0, 0], ["Li", "4g", 0, 0.3337, 0], ["Tb", "4h", 0, 0.1667, 0.5], ["Dy", "2d", 0, 0.5, 0.5], ["S", "4i", 0.2513, 0, 0.75], ["S", "8j", 0.2494, 0.334, 0.7502]], "relaxed_in": "r²SCAN", "starting_structure": "a calculated one from the Alexandria database"}, "ground_state": {"method": "r²SCAN", "program": "our DFT code", "energy_above_hull_meV_per_atom": 0, "magnetic_order_without_4f_moments": "none"}, "run_times": {"this_property": ["Our DFT code, r²SCAN single point with band energies, 5 runs (12 atoms, 36 k-points): from 4 s (bands at 76 k-points) to 18 s (bands at 278 k-points) on 16 vCPUs, summing to 64 s.", "Our DFT code, r²SCAN single point with band energies (12 atoms, 36 k-points, bands at 1 k-point): 11 s on 4 vCPUs (Intel Xeon).", "BoltzTraP2, band interpolation and Boltzmann transport (12 atoms, 6 bands, 574 irreducible k-points): 7 s on 4 vCPUs (Intel Xeon).", "Together these used 18 vCPU-minutes."]}}